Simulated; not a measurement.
{"formula": "Y7Sc", "space_group": "Fm-3m", "property": "a calculation that gave no result", "of": {"calculation": "magnetocrystalline anisotropy", "settings": {"functional": "r2SCAN", "self-consistent": false}}, "method": {"name": "magnetocrystalline anisotropy, for the crystal as relaxed in r²SCAN", "program": "dft"}, "caution": "The crystal's structure or ground state is in some doubt; see the notes after the results.", "structure": {"cell": {"a": 10.166}, "sites": [["Y", "4a", 0, 0, 0], ["Y", "24d", 0, 0.25, 0.25], ["Sc", "4b", 0.5, 0.5, 0.5]], "relaxed_in": "r²SCAN", "starting_structure": "a calculated one from the Alexandria database"}, "ground_state": {"method": "r²SCAN", "program": "dft", "energy_above_hull_meV_per_atom": 76, "magnetic_order": "antiferromagnetic"}, "notes_on_the_results": {"notes": ["The anisotropy is not settled, since the spins' response to spin–orbit coupling could not be solved.", "The remaining notes are on the crystal's structure and ground state.", "Only some starts reach its moments, and DFT often gives such a metal moments that the real one lacks, so this one's may not be real.", "In its magnetic order, a distortion strains the crystal by up to 0.2%, which is averaged out in the structure that is given."]}, "run_times": {"this_calculation": ["r²SCAN single point with force-theorem magnetic anisotropy, stopped by an error (16 atoms, 108 k-points, spin-polarised): 1.9 min on 16 vCPUs (AMD EPYC)."]}}